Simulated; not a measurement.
{"formula": "Sc3Ir4Si4", "space_group": "Immm", "property": "plasma frequency and Fermi velocity", "method": {"name": "r²SCAN", "program": "The DFT code and BoltzTraP2 26.3.1", "known_error": "In our tests on 28 metals, its plasma frequencies missed the measured ones by 13% in the median and were mostly too high, most of all in the magnets Fe and FeSn, at 1.7 and 2.6 times the measured."}, "notes": ["BoltzTraP2 interpolated the bands from 560 irreducible k-points. The sums over the Fermi surface are at 300 K, without spin–orbit coupling. The plasma frequency is Drude's, unscreened. All electrons are taken to have one mean free path λ, which isn't calculated. Correlations that make electrons heavier are left out."], "values": {"plasma_frequency_eV": 3.01, "rms_fermi_velocity_1e5_m_per_s": 3.89, "resistivity_times_mean_free_path_1e-16_ohm_m2": 22.7, "lowest_plasma_frequency_eV": 2.37, "highest_plasma_frequency_eV": 3.77, "resistivity_times_mean_free_path_along_best_axis_1e-16_ohm_m2": 14.4, "resistivity_times_mean_free_path_along_worst_axis_1e-16_ohm_m2": 36.0}, "structure": {"cell": {"a": 3.869, "b": 6.923, "c": 12.854}, "sites": [["Sc", "2a", 0, 0, 0], ["Sc", "4j", 0.5, 0, 0.3756], ["Ir", "8l", 0, 0.3005, 0.3292], ["Si", "4h", 0, 0.1802, 0.5], ["Si", "4i", 0, 0, 0.2219]], "relaxed_in": "r²SCAN", "starting_structure": "a calculated one from the Alexandria database"}, "ground_state": {"method": "r²SCAN", "program": "dft", "energy_above_hull_meV_per_atom": 82, "magnetic_order": "none"}, "notes_on_the_results": {"notes": ["The plasma frequency is 3.77 eV along a, 2.70 along c and 2.37 along b, with a root mean square of 3.01. On their own k-mesh, these sums have 0.36 states per eV and atom at the Fermi level.", "The resistivity times λ is 14.4 × 10⁻¹⁶ Ω m² along a, 28.7 along c and 36.0 along b, with a harmonic mean of 22.7."]}, "run_times": {"this_property": ["r²SCAN single point with band energies, 5 runs (11 atoms, 240 k-points): from 8 s (bands at 77 k-points) to 20 s (bands at 560 k-points) on 16 vCPUs (AMD EPYC), summing to 70 s.", "BoltzTraP2, band interpolation and Boltzmann transport, 3 runs (11 atoms, 6 bands): from 4 s (77 irreducible k-points) to 5 s (560 irreducible k-points) on 4 vCPUs (AMD EPYC), summing to 14 s.", "Together these used 20 vCPU-minutes."]}}